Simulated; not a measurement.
{"film": "amorphous In–Ga–Zn oxide (In:Ga:Zn = 3:2:1)", "defect": "one H in an oxygen vacancy", "method": "Plane-wave PAW DFT in VASP 6.6.1, with the potentials In_d, Ga_d_GW, Zn, O and H, at 450 eV, in a periodic amorphous cell of about 72 metal atoms, made self-consistent at the one k-point (¼, ¼, ¼). Each run begins with a rough one in PBEsol, which in a charged cell gives a BRMIX warning, as it starts from neutral atoms. Every run is a single point at a structure that r²SCAN relaxed in our DFT code, in a cell that a learned potential had quenched. A defect's structure is a minimum from a search about one site. It needn't be the lowest there, nor its charge the stable one. The cell has one defect for about 100 O, and a uniform background cancels any charge. Its O are matched to the perfect film's by the least movement, which also names any vacant site, and a distance from the defect is from the nearest of that site and its H. r²SCAN and LAK are meta-GGAs, and HSE06 is a screened hybrid. A quadrupole coupling, as NMR sees it, is C_Q = eQV_zz/h, where V_zz is the largest principal value in size of the electric field gradient at the nucleus, with the atoms at rest and no spin. η is that tensor's asymmetry, from 0 to 1, and near 1 the sign of C_Q means little. Q is 2.85783 for ²H, −25.58 for ¹⁷O, 772 for ¹¹⁵In, 107 for ⁷¹Ga and 122 for ⁶⁷Zn, in mb (Pyykkö, Mol. Phys. 116, 1328, 2018), the last good to 8%. The cores are frozen, so their polarisation is left out. The atoms described are any H, any hydroxyl's O, the nearest metal to any H on metal and, where electrons are trapped, the nearby metal or pair of metals whose spheres gain most s electrons in r²SCAN. Beside an H, those must also match the metals that hold the electrons in our DFT code. If that leaves no O or no metal, the most changed one is added, which is that within 4 Å whose 1s level the defect moves most, up or down. In, Ga and Zn count as bonded to O within 2.65, 2.35 and 2.5 Å, and to H within 2.45, 2.2 and 2.25, and H to O within 1.3.", "film's_making": "The film is modelled by 8 cubic, periodic and stoichiometric cells of 174 atoms, with no surface and no hydrogen of their own. A learned potential cooled each from a melt, at 10 K/ps from 1,900 to 700 K, at no pressure. r²SCAN relaxed the cells to zero pressure, though a cube keeps a shear stress of about 1 GPa, and aged them: it put a vacancy (neutral, and +2) or a proton at each O, or a hydride beside each metal atom, relaxed, undid that and relaxed again, and kept any form that was over 0.04 eV lower with no O–O or metal–metal bond. A wider search can still find lower ones. A sputtered or ALD film isn't made so, and its structure may differ.", "known_errors": "Against PySCF's r²SCAN with all electrons in 11 small molecules, the gradients at In, Ga and Zn were on average 10 to 12% too small with the usual potentials, and 2 to 4% with semicore ones, which free the next s and p shells. With either they were about 4% too small at O, and 3% too large at H. In four cells of amorphous InGaZnO₄, semicore potentials raised In's by 10%, Ga's by 9% and Zn's by 4%. No value here is corrected for that. In five defects' cells with the usual potentials, a cutoff of 600 eV or four k-points moved an element's in r²SCAN by under 1% on average. No larger cell was tried, and no second code has repeated a film.", "lab_check": "Against seven measured couplings of Zn, Ga and O in crystalline oxides and hydroxides, r²SCAN's median miss was 20%, which misses our bar of 15%, LAK's 20% and HSE06's 18%. r²SCAN's were 20 to 26% too small at three Ga, 43% at the one Zn, and up to 17% too large at three O. With semicore potentials, which we tried afterwards, its median miss was 18%. We found none at In or H, or in a film.", "series": "Quadrupole couplings: single H atoms in oxygen vacancies in amorphous In–Ga–Zn oxide (In:Ga:Zn = 3:2:1)", "cell": {"name": "cell 7, site 80", "atoms_with_no_defect": "In36 Ga24 Zn12 O102", "side_Å": 13.07, "film's_density_g/cm³": 6.15}, "charge": "+1", "hydrogen_is": "H on metal", "metals_about_the_vacant_site_in_the_perfect_film": "In2Ga2", "atoms_within_4_Å_of_the_defect_or_described_below,_by_their_numbers_in_this_cell,_xyz_in_Å": "the vacant site: -0.16 -0.17 -0.21; H 173: 0.00 0.00 0.00; Ga 46: 0.89 -1.17 0.81; Ga 54: 0.25 1.64 0.68; In 5: 0.54 -1.15 -2.39; O 84: 1.02 -2.34 -0.68; In 15: -2.70 -0.51 -0.36; O 143: 1.51 2.14 -0.59; O 98: 0.62 1.22 2.36; O 120: -0.26 -1.83 2.02; O 170: -1.05 2.52 -0.28; O 163: -1.74 -1.07 -2.35; O 126: -0.07 0.78 -2.85; O 85: 2.68 -0.81 0.90; O 136: -2.69 0.15 1.60; O 90: -2.37 -2.58 -0.25; O 108: 2.60 -0.41 -1.95; Ga 57: 2.93 1.26 -1.28; In 29: 0.18 2.77 -2.20; O 164: -3.65 1.34 -1.14; Ga 42: -1.54 0.20 -3.87", "about_this_form": ["A wider search in r²SCAN has since found a lower form at this site and charge."], "nuclei": [{"nucleus": "²H of atom 173", "is": "an H on metal", "neighbours_(and_how_many_O_each_metal_has)": "Ga at 1.68 Å (3 O), Ga at 1.79 Å (3 O); nearest O at 2.64 and 2.69 Å", "C_Q_MHz": {"r²SCAN": 0.051, "LAK": 0.053, "HSE06": 0.053}, "η": {"r²SCAN": 0.68, "LAK": 0.68, "HSE06": 0.69}}, {"nucleus": "¹⁷O of atom 84", "is": "the most changed O within 4 Å", "neighbours_(and_how_many_O_each_metal_has)": "Ga at 1.89 Å (4 O), Ga at 1.90 Å (3 O), In at 2.14 Å (5 O), In at 2.45 Å (6 O)", "from_the_defect_Å": 2.51, "in_the_perfect_film": "Ga at 1.88 Å (4 O), Ga at 1.90 Å (4 O), In at 2.17 Å (6 O), In at 2.34 Å (6 O)", "moved_from_there_Å": 0.2, "in_the_perfect_film_in_r²SCAN": {"C_Q_MHz": 3.1, "η": 0.62}, "C_Q_MHz": {"r²SCAN": 4.04, "LAK": 3.79, "HSE06": 4.17}, "η": {"r²SCAN": 0.54, "LAK": 0.53, "HSE06": 0.56}}, {"nucleus": "⁷¹Ga of atom 46", "is": "the nearest metal to an H on metal", "neighbours": "O at 1.79, 1.83 and 1.90 Å; H at 1.68 Å; nearest metal Ga at 2.89 Å", "from_the_defect_Å": 1.68, "in_the_perfect_film": "O at 1.79, 1.83, 1.89 and 1.90 Å; nearest metal Ga at 2.93 Å", "moved_from_there_Å": 0.2, "in_the_perfect_film_in_r²SCAN": {"C_Q_MHz": -25.9, "η": 0.7}, "C_Q_MHz": {"r²SCAN": -25.4, "LAK": -25.6, "HSE06": -26.8}, "η": {"r²SCAN": 0.52, "LAK": 0.53, "HSE06": 0.49}}], "other_atoms_within_4_Å": {"columns": "the atom (and its neighbours), its distance from the defect in Å, C_Q in MHz in the perfect film in r²SCAN, the same here in r²SCAN, LAK and HSE06, and η here in r²SCAN", "rows": ["Ga 54 (3 O and 1 H, was 4 O) 1.79 -20.8 -36.2 -36.2 -38.3 0.85", "In 5 (5 O, was 6 O) 2.49 -162 -237 -236 -250 0.56", "In 15 (5 O, was 6 O) 2.57 -199 349 345 370 0.45", "O 143 (InGa2) 2.69 4.28 4.26 3.96 4.44 0.82", "O 98 (InGa, was In2Ga) 2.73 5.93 6.13 5.74 6.36 0.70", "O 120 (InGa2) 2.74 6.07 5.08 4.81 5.25 0.34", "O 170 (InGa2) 2.75 4.35 3.99 3.68 4.24 0.70", "O 163 (In3Ga) 2.80 -1.16 -1.62 1.56 -1.72 0.97", "O 126 (In2Ga) 2.82 5.88 6.14 5.78 6.36 0.24", "O 85 (InGaZn) 2.95 4.45 4.62 4.38 4.79 0.78", "O 136 (In3) 3.12 5.64 6.53 6.04 6.83 0.29", "O 90 (In2Ga) 3.27 -3.79 -3.83 -3.62 -3.95 0.68", "O 108 (In2GaZn) 3.28 2.23 2.39 2.34 -2.45 0.99", "Ga 57 (4 O) 3.44 18.7 17.5 17.5 18.1 0.10", "In 29 (6 O) 3.54 166 160 160 167 0.44", "O 164 (In2Ga2) 3.92 -2.89 -3.00 -2.88 -3.13 0.44", "Ga 42 (5 O) 3.93 8.4 -6.5 -6.6 -6.8 0.19"]}, "run_times": ["r²SCAN ground state, with core levels and field gradients, in VASP, 2 runs (174 atoms): 539 to 1,096 s each on 16 vCPUs (AMD EPYC, Intel Xeon).", "LAK ground state, with core levels and field gradients, in VASP (174 atoms): 652 s on 16 vCPUs (Intel Xeon).", "HSE06 ground state, with core levels and field gradients, in VASP (174 atoms): 4,083 s on 16 vCPUs (AMD EPYC)."]}